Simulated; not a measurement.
{"formula": "TiRuIrPt", "space_group": "Pmmm", "property": "Bader charges", "method": {"name": "r²SCAN, with Bader's analysis of the density", "program": "our DFT code", "known_error": "In our tests on over 100 crystals, our DFT code's and VASP's mean charges of an element differed by 0.01 e in the median, and by about 0.3 e at most, in perchlorates, where our DFT code's match a calculation with all the electrons."}, "notes": ["A Bader charge is not an oxidation state: in a salt it's usually smaller, and in an alloy it also counts how the atoms share the space.", "Our own script averages the atoms' charges, and gives any maximum of the density on a bond between two like atoms of a non-metal or metalloid to those atoms.", "Electrons between the atoms, as in an electride, count as an atom's unless the density has a maximum there.", "The values leave out spin–orbit coupling."], "values": {"mean_charges_e": {"Ti": 1.6, "Ru": -0.12, "Ir": -0.66, "Pt": -0.82}, "mean_basin_volumes_Å3": {"Ti": 8.6, "Ru": 14.7, "Ir": 17.0, "Pt": 17.1}}, "structure": {"cell": {"a": 3.838, "b": 3.849, "c": 3.888}, "sites": [["Ti", "1a", 0, 0, 0], ["Ru", "1f", 0.5, 0.5, 0], ["Ir", "1d", 0.5, 0, 0.5], ["Pt", "1g", 0, 0.5, 0.5]], "relaxed_in": "r²SCAN", "starting_structure": "a calculated one from the Alexandria database"}, "ground_state": {"method": "r²SCAN", "program": "our DFT code", "energy_above_hull_meV_per_atom": 29, "magnetic_order": "none"}, "run_times": {"this_property": ["Our DFT code, r²SCAN single point with Bader charges (4 atoms, 3,456 k-points): 36 s on 4 vCPUs (AMD EPYC)."]}}